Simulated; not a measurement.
{"formula": "Ti2Ag", "space_group": "I4/mmm", "property": "surface energy and work function", "of": {"face": "(1 0 1)", "termination": "half a plane of Ag, with Ti at 0.94 Å beneath it as cut"}, "method": {"name": "r²SCAN on a slab", "program": "dft", "known_error": "In our r²SCAN tests, work functions were 0.2 eV too low on average and up to 0.7 (37 faces of 16 crystals), and five elements' mean surface energies within 21% of measurement; compounds' are untested."}, "notes": ["The surface stress is rough: in our test on one face of a metal, it went from 0.8 to 1.9 N/m with the mesh and the thickness.", "The cut leaves half of one plane on each side, and a face that ends in a whole plane can have very different values.", "The slab is bare and stoichiometric. A learned potential (PET-OMat) chose its cut and starting positions, from which r²SCAN relaxed it. A reconstruction may have been missed, and no other thickness was tried."], "structure": {"cell": {"a": 2.936, "c": 11.888}, "sites": [["Ti", "4e", 0, 0, 0.3284], ["Ag", "2a", 0, 0, 0]], "relaxed_in": "r²SCAN", "starting_structure": "a calculated one from the Materials Project", "slab": {"atoms": 36, "thickness_A": 17.1, "surface_cell": {"a": 2.94, "b": 12.24, "gamma": 90.0}}}, "values": {"surface_energy_J_per_m2": 2.08, "work_function_eV": 3.85, "tensile_surface_stress_averaged_over_directions_N_per_m": 2.0, "outer_atoms_move_out_from_slab_middle_A": {"Ag": -0.06}}, "ground_state": {"method": "r²SCAN", "program": "dft", "energy_above_hull_meV_per_atom": 0, "magnetic_order": "none"}, "notes_on_the_results": {"notes": ["The cut breaks 22.3 Ti–Ag (2.91 Å), 22.3 Ti–Ti (2.79 to 2.94 Å) and 5.6 Ag–Ag (2.94 Å) bonds per nm², for the two new faces together.", "Another cut of this face gives 2.09 J/m², as the mean of its two sides."]}, "run_times": {"this_property": ["The learned potential PET-OMat, first guess at the structure, which DFT may not use (3 atoms): 8 s on 4 vCPUs (AMD EPYC).", "The learned potential PET-OMat, screening and relaxations of candidate slabs, 3 runs (at most 112 atoms): from 23 s (1 face) to 74 s (13 faces) on 16 vCPUs (Intel Xeon), summing to 2.1 min.", "r²SCAN relaxation in a fixed cell, 4 runs (cell with vacuum): from 43 s (9 atoms, 169 k-points, 4 steps) to 5.9 min (36 atoms, 39 k-points, 4 steps) on 16 vCPUs (AMD EPYC), summing to 12 min.", "r²SCAN single point, 5 runs: from 42 s (3 atoms, 3,971 k-points) to 78 s (3 atoms, 4,256 k-points) on 4 vCPUs (Intel Xeon), summing to 5.3 min.", "r²SCAN single point, 3 runs (cell with vacuum): from 70 s (36 atoms, 95 k-points) to 2.2 min (18 atoms, 171 k-points) on 16 vCPUs, summing to 4.9 min.", "Together these used 5.4 vCPU-hours.", "These runs were for 4 cuts of its faces together."]}}